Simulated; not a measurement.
{"formula": "Nb2Ru3Ga", "space_group": "P4/mmm", "property": "orbital make-up of the electronic states", "method": {"name": "r²SCAN, with Löwdin's projections of the states", "program": "our DFT code", "known_error": "In our tests on 61 crystals, our DFT code and VASP agreed within 0.05 eV on a centre and 1 point on a share nine times in ten, but another choice of orbitals often changes a share by 10 to 60% of itself, and typically moves a centre by 0.1 eV, or by 0.3 for an early metal's d and 0.7 for a metal's p."}, "notes": ["Our DFT code projects the states on free atoms' orbitals, made orthogonal by Löwdin's method, and our own script averages over energy, so counts and shares are approximate.", "A shell's centre is the mean energy of the middle 80% of its filled states, over all its element's atoms, and its marks are the means around their 10% and 90% points. Its count includes its share of the bonds, so a formally empty shell has one too.", "Energies are from the Fermi level, and states are counted down to −12 eV, or −17 for Nb 4d, Ga 4s and Ga 4p. A shell may have gaps between its marks, so its centre is a mean and needn't be a level. Weight in a distant band can pull a mark far out, and the centre too.", "Densities of states are of both spins, and are converged to about 5%, except beside narrow peaks and in dips. Those at the Fermi level are averaged over about 0.1 eV, so beside a steep edge they take in its tail.", "The rest of the states lies in shells that aren't named, such as most elements' outer s, or in no orbital, as between the atoms. Most metals' empty p shells aren't projected on, so their neighbours' counts and shares take in part of that weight."], "caution": "The crystal's structure or ground state is in some doubt; see the notes after the results.", "structure": {"cell": {"a": 3.13, "c": 9.204}, "sites": [["Nb", "2g", 0, 0, 0.1746], ["Ru", "1c", 0.5, 0.5, 0], ["Ru", "2h", 0.5, 0.5, 0.34], ["Ga", "1b", 0, 0, 0.5]], "relaxed_in": "r²SCAN", "starting_structure": "a calculated one from the Alexandria database"}, "values": {"filled_shells": {"Nb 4d": {"electrons_per_atom": 4.0, "centre_eV": -3.59, "lower_mark_eV": -5.4, "upper_mark_eV": -1.0}, "Ru 4d": {"electrons_per_atom": 7.3, "centre_eV": -3.31, "lower_mark_eV": -5.2, "upper_mark_eV": -1.5}, "Ga 4s": {"electrons_per_atom": 1.0, "centre_eV": -7.94, "lower_mark_eV": -9.8, "upper_mark_eV": -3.7}, "Ga 4p": {"electrons_per_atom": 2.1, "centre_eV": -4.28, "lower_mark_eV": -7.5, "upper_mark_eV": -1.5}}, "states_at_the_fermi_level_per_eV_per_atom": 0.74, "mean_states_per_eV_per_atom_in_ranges_from_the_fermi_level": {"−1.5 to 0 eV": 0.37, "−0.3 to 0 eV": 0.45, "0 to 0.3 eV": 1.12, "0 to 1.5 eV": 1.17}, "shares_at_the_fermi_level_percent": {"Nb 4d": 50, "Ru 4d": 44, "Ga 4s": 1, "Ga 4p": 1, "the rest": 3}, "states_at_the_fermi_level_per_eV_per_atom_of_its_element": {"Nb 4d": 1.11, "Ru 4d": 0.65, "Ga 4s": 0.055, "Ga 4p": 0.049}}, "ground_state": {"method": "r²SCAN", "program": "our DFT code", "energy_above_hull_meV_per_atom": 100, "magnetic_order": "ferromagnetic", "kind_of_order_is_decided_in_this_method": false}, "notes_on_the_results": {"notes": ["Within 1.5 eV of the Fermi level the density of states, per eV and atom and averaged over about 0.1 eV, is highest (1.36) at +0.30 eV. Within 1.5 eV of the Fermi level it is lowest (0.21) at −0.70 eV.", "The remaining notes are on the crystal's structure and ground state.", "The magnetic order is undecided, since the lowest states are too close to rank with confidence. DFT often gives a metal weak moments that the real one lacks, so this one's may not be real."]}, "run_times": {"this_property": ["Our DFT code, r²SCAN single point with density of states (6 atoms, 484 k-points, 3,087-point k-mesh for the density of states, spin-polarised): 24 s on 16 vCPUs (AMD EPYC)."]}}